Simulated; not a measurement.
{"formula": "Na2Sb4O7", "space_group": "C2/c", "property": "point defect", "of": {"defect": "interstitial H"}, "method": {"name": "DD-RSH-CAM supercell at one k-point, with the atoms held where r²SCAN left them after a search in PBEsol, and corrected for its size", "program": "VASP 6.6.1, with our DFT code for the band gap and the permittivities, and pydefect 0.10.1 for the correction", "known_error": "Hydrogen's levels were 0.13 eV from measured ones on average in eight semiconductors, though in wide gaps it came out deep where a shallow state is also seen."}, "notes": ["Charges from +1 to −1 were calculated, in a supercell of 52 atoms whose images lie 10.2 Å apart. There, at one mean-value k-point, away from Γ, VASP relaxed eleven defect structures with PBEsol, and then, with r²SCAN, the best at each charge that the defect held. A relaxation stops, often at its first step in the second functional, once it is predicted to gain under 4 meV more in the first or 8 meV in the second, and that gain is counted. One that runs out of steps may have up to 50 meV left. The size correction (after Kumagai and Oba) uses a static permittivity of 9 to 22 by axis.", "VASP then ran DD-RSH-CAM on four of the defect's structures and on the perfect cell, with the atoms held. Those are the states that were stable in r²SCAN or might become so, and the hybrid hasn't tested any other charge. The valence-band top is the perfect cell's highest level, moved by r²SCAN's step from its k-point to the true top, and the gap of 5.2 eV is DD-RSH-CAM's by our DFT code. These values leave out spin–orbit coupling, which hardly changes the ground state's gap. DD-RSH-CAM's share of exact exchange falls from 100% at short range to 27% at long range, which is the inverse of the crystal's electronic permittivity, and is half way between at 0.4 Å.", "Only its likeliest places were calculated, so a lower one may have been missed. Only the nearest neighbours are listed, so longer bonds may be left out.", "In our tests on nine oxides of Zn, Cd or main-group metals, DD-RSH-CAM's gap was always wider than the measured one, by 0.7 eV on average. So this gap may be too wide, and levels may lie nearer one edge or both than is given.", "The remaining notes are on the crystal's structure and ground state.", "The gap in r²SCAN is typically 20 to 30% too narrow, by our tests."], "caution": "Some of these results are doubtful; see the notes after them.", "structure": {"cell": {"a": 11.259, "b": 16.712, "c": 5.688, "beta": 117}, "sites": [["Na", "8f", 0.0801, 0.0931, 0.0731], ["Sb", "8f", 0.1421, 0.2453, 0.682], ["Sb", "8f", 0.214, 0.4318, 0.2758], ["O", "4e", 0, 0.8044, 0.25], ["O", "8f", 0.1357, 0.1357, 0.4932], ["O", "8f", 0.2067, 0.3158, 0.0422], ["O", "8f", 0.1935, 0.0131, 0.8996]], "relaxed_in": "r²SCAN", "starting_structure": "a measured one from the Crystallography Open Database"}, "values": {"host_band_gap_eV": 5.2, "stable_charges": [1, -1], "transition_levels": [{"charges": "+1/-1", "above_valence_band_eV": 3.66, "below_conduction_band_eV": 1.54}]}, "ground_state": {"method": "r²SCAN", "program": "our DFT code", "energy_above_hull_meV_per_atom": 0, "magnetic_order": "none"}, "notes_on_the_results": {"notes": ["As the Fermi level rises through the gap, the defect's charge goes from +1 to −1. (+1/−1) lies 3.66 eV above the valence-band top and 1.54 eV below the conduction-band bottom. It takes more than one electron at once (negative U), and there the charge 0 lies 0.58 eV higher.", "Counting from the valence-band top, the study from r²SCAN's energies, in HSE06's gap of 4.0 eV, has (+1/−1) at 2.64 eV. That puts (+1/−1) 1.40 eV below HSE06's conduction-band bottom.", "At a charge of +1, it has 1 O at 0.98 Å. At a charge of −1, it has 1 Sb at 1.87 Å.", "At a charge of −1, DD-RSH-CAM leaves a force of 1.1 eV/Å, net of any in the perfect cell, on an atom, so that state might gain up to some tenths of an eV by relaxing."]}, "run_times": {"this_property": ["Our DFT code, r²SCAN DFPT permittivity and Born charges with their ground state (26 atoms, 24 k-points, further k-points of its own for the field's response): 23 s on 16 vCPUs (AMD EPYC).", "Our DFT code, RPA@r²SCAN dielectric matrix at one q-point with its ground state (26 atoms, 3 k-points, 1,989 empty bands, 150 eV screening cutoff): 2.5 min on 16 vCPUs (Intel Xeon).", "Our DFT code, DD-RSH-CAM single point (26 atoms, 18 k-points): 2.0 min on 16 vCPUs (Intel Xeon).", "Our DFT code, DD-RSH-CAM's screened stand-in single point with band energies (26 atoms, 18 k-points, bands at 3 k-points): 3.2 min on 16 vCPUs (Intel Xeon).", "Our DFT code, r²SCAN single point (26 atoms, 24 k-points): 17 s on 4 vCPUs (Intel Xeon).", "Our DFT code, HSE06 single point with band energies (26 atoms, 18 k-points, bands at 3 k-points): 2.5 min on 16 vCPUs (Intel Xeon).", "Our DFT code, r²SCAN single point with band energies (26 atoms, 45 k-points, bands at 4 k-points): 13 s on 16 vCPUs (Intel Xeon).", "Our DFT code, r²SCAN DFPT Γ-point phonons, permittivity and Born charges with their ground state (26 atoms, 24 k-points, further k-points of its own for the field's response): 2.4 min on 16 vCPUs (Intel Xeon).", "pydefect, finite-size charge corrections, 20 runs: 2 to 3 s each on 4 vCPUs, summing to 44 s.", "Its runs, timed or not, include those on the perfect crystal, and the semilocal search for the defect's structures."]}}